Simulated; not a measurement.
{"formula": "Y4Ag2AuAl", "space_group": "R-3m", "property": "optical response and colour of a metal", "method": {"name": "r²SCAN", "program": "dft", "known_error": "In our tests on 21 metals, its reflectance near 633 nm missed the measured one by 4 percentage points in the median, but by 19 to 28 in copper, TiN and AuAl₂, and in an earlier test by 38 in VN."}, "notes": ["The spectrum is that of independent particles, without local fields or spin–orbit coupling. The free electrons' damping isn't calculated, but taken as 0.1 eV. The transitions between bands are smeared by 0.1 eV, and their lifetimes, which would smooth peaks and dips, are left out.", "A reflectance is a flat surface's at normal incidence, and the colour is that of its mirror reflection in daylight. They and ε are means over polarisations. The film is free-standing and has that mean ε, and the sunlight is AM1.5G. The sphere is far smaller than the wavelength, and a value for a range is a mean over photon energy.", "r²SCAN puts the filled d bands of Ag too high, so any transitions from them begin too low, in a true metal by some tenths of an eV.", "The lowest plasmon is taken as the first energy at which ε₁ rises through zero with an ε₂ under 2, or under 5 if that zero is sharp. The strongest peak of energy loss can lie far higher. Over 8 eV ε₁ often grazes zero, so the plasmon can be many eV wide, and another zero could have counted. Its energy hasn't been tested against measurement."], "structure": {"cell": {"a": 5.109, "c": 25.091}, "sites": [["Y", "6c", 0, 0, 0.1218], ["Y", "6c", 0, 0, 0.3726], ["Ag", "6c", 0, 0, 0.2429], ["Au", "3a", 0, 0, 0], ["Al", "3b", 0, 0, 0.5]], "relaxed_in": "r²SCAN", "starting_structure": "a calculated one from the Alexandria database"}, "values": {"unscreened_plasma_energy_of_free_electrons_eV": 3.58, "least_unscreened_plasma_energy_over_polarisations_eV": 3.48, "polarisation_of_plasmon_and_onset": "none, as they are those of the mean ε", "lowest_plasmon_eV": 11.81, "interband_onset_eV": null, "reflectance_percent": {"450 nm": 41, "550 nm": 44, "633 nm": 46, "650 nm": 47}, "permittivity_at_633_nm": {"ε1": -0.73, "ε2": 12}, "interband_ε2": {"0.5 eV": 69, "0.75 eV": 36, "1 eV": 21, "1.25 eV": 16, "1.5 eV": 13, "2 eV": 11, "3 eV": 9.6, "5 eV": 5.0}, "plasmonic_quality_−ε1/ε2_at_633_nm": 0.06, "colour_CIELAB": {"L*": 72, "a*": 0, "b*": 4, "C*": 4}, "sunlight_absorbed_by_an_opaque_piece_percent": 45, "daylight_through_a_10_nm_film_percent": 37, "width_of_hyperbolic_range_eV": 0.0, "absorption_of_a_small_sphere_in_water_um2_per_um3": {"400 to 700 nm": 22, "700 to 1350 nm": 8.8}, "mean_interband_ε2_from_800_to_2500_nm": 27}, "ground_state": {"method": "r²SCAN", "program": "dft", "energy_above_hull_meV_per_atom": 9, "magnetic_order": "none"}, "notes_on_the_results": {"notes": ["The free electrons' plasma energy is 3.58 eV (3.6 across c and 3.5 along c). The mean ε₁ first rises through zero at 2.07 eV, but with an ε₂ of 12 that is too damped to count as a plasmon. The lowest zero that is sharp, or has little loss, is the plasmon at 11.81 eV.", "Up to 8 eV, the mean ε₂ of the transitions between bands has a local peak of 6.7 at 5.7 eV. It is already over 1 at 0.3 eV, the lowest energy that is looked at, so no onset is given. A clear window, in which it stays under 1 just above the plasmon, is looked for only where the plasmon lies under 5 eV.", "At 633 nm, depending on the polarisation, it reflects 47% across c and 44% along c, a contrast of 3 points.", "Between 0.5 and 5 eV, a small sphere of it in water absorbs with its most prominent peak at 4.80 eV, where its cross-section for each volume is 79 μm² per μm³ and ε is −1.3 + 5.0i for the polarisation that absorbs most. The sphere's plasmon needs ε₁ near −3.5 and a small ε₂.", "From 1.97 eV to 2.25 eV, ε₁ is negative for one polarisation and positive for another, and that is the widest of several such stretches. But to count as hyperbolic it has to be larger in size than ε₂ in both, and no such range is 0.05 eV wide. Within that stretch it comes nearest at 2.03 eV, where ε is −0.68 + 12i across c and 0.78 + 12i along c."]}, "run_times": {"this_property": ["r²SCAN single point with independent-particle optics (8 atoms, 392 k-points, 127 bands, k·p interpolation between the k-points): 64 s on 4 vCPUs (AMD EPYC)."]}}